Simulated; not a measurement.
{"formula": "MnNi2AuN", "space_group": "P4/mmm", "property": "orbital make-up of the electronic states", "method": {"name": "r²SCAN, with Löwdin's projections of the states", "program": "our DFT code", "known_error": "In our tests on 61 crystals, our DFT code and VASP agreed within 0.05 eV on a centre and 1 point on a share nine times in ten, but another choice of orbitals often changes a share by 10 to 60% of itself, and typically moves a centre by 0.1 eV, or by 0.3 for an early metal's d and 0.7 for a metal's p."}, "notes": ["Our DFT code projects the states on free atoms' orbitals, made orthogonal by Löwdin's method, and our own script averages over energy, so counts and shares are approximate.", "A shell's centre is the mean energy of the middle 80% of its filled states, over all its element's atoms, and its marks are the means around their 10% and 90% points. Its count includes its share of the bonds, so a formally empty shell has one too.", "What a shell has below the lowest energy that is counted, as in the 2s bands of N, O and F, is left out, so its count can be short.", "Energies are from the Fermi level, and states are counted down to −12 eV. A shell may have gaps between its marks, so its centre is a mean and needn't be a level. Weight in a distant band can pull a mark far out, and the centre too.", "Densities of states are of both spins, and are converged to about 5%, except beside narrow peaks and in dips. Those at the Fermi level are averaged over about 0.1 eV, so beside a steep edge they take in its tail.", "The rest of the states lies in shells that aren't named, such as most elements' outer s, or in no orbital, as between the atoms. Most metals' empty p shells aren't projected on, so their neighbours' counts and shares take in part of that weight.", "These states are calculated without spin–orbit coupling, which would split Au 5d.", "The remaining notes are on the crystal's structure and ground state.", "r²SCAN can give a metal moments that are too large, or that the real one lacks, and can choose the wrong order."], "structure": {"cell": {"a": 3.844, "c": 3.924}, "sites": [["Mn", "1a", 0, 0, 0], ["Ni", "2e", 0, 0.5, 0.5], ["Au", "1c", 0.5, 0.5, 0], ["N", "1b", 0, 0, 0.5]], "relaxed_in": "r²SCAN", "starting_structure": "a calculated one from the Open Quantum Materials Database"}, "values": {"filled_shells": {"Mn 3d": {"electrons_per_atom": 5.4, "centre_eV": -3.28, "lower_mark_eV": -6.1, "upper_mark_eV": -1.3}, "Ni 3d": {"electrons_per_atom": 8.8, "centre_eV": -1.71, "lower_mark_eV": -4.4, "upper_mark_eV": -0.6}, "Au 5d": {"electrons_per_atom": 9.7, "centre_eV": -4.97, "lower_mark_eV": -6.1, "upper_mark_eV": -2.8}, "N 2p": {"electrons_per_atom": 4.4, "centre_eV": -6.05, "lower_mark_eV": -7.9, "upper_mark_eV": -2.2}}, "states_at_the_fermi_level_per_eV_per_atom": 0.42, "mean_states_per_eV_per_atom_in_ranges_from_the_fermi_level": {"−1.5 to 0 eV": 1.38, "−0.3 to 0 eV": 0.56, "0 to 0.3 eV": 0.39, "0 to 1.5 eV": 0.37}, "shares_at_the_fermi_level_percent": {"Ni 3d": 64, "N 2p": 11, "Mn 3d": 9, "Au 5d": 3, "the rest": 13}, "states_at_the_fermi_level_per_eV_per_atom_of_its_element": {"Mn 3d": 0.19, "Ni 3d": 0.67, "Au 5d": 0.058, "N 2p": 0.24}}, "ground_state": {"method": "r²SCAN", "program": "our DFT code", "energy_above_hull_meV_per_atom": 0, "magnetic_order": "antiferromagnetic"}, "notes_on_the_results": {"notes": ["Within 1.5 eV of the Fermi level the density of states, per eV and atom and averaged over about 0.1 eV, is highest (2.19) at −1.40 eV. It stays above half of that from −2.28 to −0.48 eV, which reaches beyond those 1.5 eV. Within 1.5 eV of the Fermi level it is lowest (0.24) at +0.65 eV."]}, "run_times": {"this_property": ["Our DFT code, r²SCAN single point with density of states (10 atoms, 405 k-points, 2,601-point k-mesh for the density of states, spin-polarised): 41 s on 16 vCPUs (AMD EPYC)."]}}